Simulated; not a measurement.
{"formula": "Ba2Al3Ge", "space_group": "Pmm2", "property": "Bader charges", "method": {"name": "r²SCAN, with Bader's analysis of the density", "program": "our DFT code", "known_error": "In our tests on over 100 crystals, our DFT code's and VASP's mean charges of an element differed by 0.01 e in the median, and by about 0.3 e at most, in perchlorates, where our DFT code's match a calculation with all the electrons."}, "notes": ["Sites are numbered by element in the order of the structure's list, and are given only where an element's atoms differ by 0.05 e or more.", "A Bader charge is not an oxidation state: in a salt it's usually smaller, and in an alloy it also counts how the atoms share the space.", "Our own script averages the atoms' charges, and gives any maximum of the density on a bond between two like atoms of a non-metal or metalloid to those atoms.", "Electrons between the atoms, as in an electride, count as an atom's unless the density has a maximum there."], "structure": {"cell": {"a": 4.486, "b": 5.196, "c": 7.754}, "sites": [["Ba", "1a", 0, 0, 0], ["Ba", "1c", 0.5, 0, 0.4894], ["Al", "1b", 0, 0.5, 0.3268], ["Al", "1b", 0, 0.5, 0.6645], ["Al", "1d", 0.5, 0.5, 0.83], ["Ge", "1d", 0.5, 0.5, 0.1589]], "relaxed_in": "r²SCAN", "starting_structure": "a calculated one from the Alexandria database"}, "values": {"mean_charges_e": {"Ba": 1.21, "Al": -0.11, "Ge": -2.09}, "charges_of_unlike_sites_e": {"Al1": 0.09, "Al2": -0.25, "Al3": -0.17}, "mean_basin_volumes_Å3": {"Ba": 30.2, "Al": 26.7, "Ge": 40.1}}, "ground_state": {"method": "r²SCAN", "program": "our DFT code", "energy_above_hull_meV_per_atom": 28, "magnetic_order": "none"}, "run_times": {"this_property": ["Our DFT code, r²SCAN single point with Bader charges (6 atoms, 490 k-points): 21 s on 4 vCPUs (AMD EPYC)."]}}